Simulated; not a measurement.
{"formula": "BaAgAlSn2", "space_group": "I-4m2", "property": "Mössbauer parameters", "of": {"nucleus": "119Sn"}, "method": {"name": "r²SCAN", "program": "dft", "known_error": "In our tests its isomer shifts missed 27 measured ones by 0.12 mm/s on average, and its splittings were typically a quarter off, and too large for tin(II)."}, "notes": ["The parameters are for atoms at rest. Velocities are for the γ ray of 23.87 keV. The splitting has the sign of eQVzz, for the excited level's tabulated quadrupole moment Q of −132 mb (Stone, IAEA, INDC(NDS)-0833, 2021).", "The isomer shift is against CaSnO₃ or SnO₂, from the density at the nucleus by a straight line that is fitted to the measured shifts of 27 sites. How well it ranks similar crystals hasn't been tested.", "Spin–orbit coupling is left out, which can move the gradients at and beside Sn. In our tests it moved some heavy elements' by next to nothing, and Bi's in Bi₂Se₃ by over half.", "Where the asymmetry is near 1, the signs and Vzz's axis say little."], "structure": {"cell": {"a": 4.845, "c": 11.555}, "sites": [["Ba", "2a", 0, 0, 0], ["Ag", "2c", 0, 0.5, 0.25], ["Al", "2d", 0, 0.5, 0.75], ["Sn", "4e", 0, 0, 0.3749]], "relaxed_in": "r²SCAN", "starting_structure": "a calculated one from the Alexandria database"}, "values": {"sites": {"Sn": {"isomer_shift_mm_per_s": 1.89, "quadrupole_splitting_mm_per_s": 1.08, "Vzz_1e21_V_per_m2": 11.4, "asymmetry": 0.98}}}, "ground_state": {"method": "r²SCAN", "program": "dft", "energy_above_hull_meV_per_atom": 43, "magnetic_order": "none"}, "notes_on_the_results": {"notes": ["At Sn the asymmetry is so near 1 that the quadrupole splitting and Vzz have no sign.", "By Löwdin's projections, Sn's valence shell holds 1.33 s and 2.99 p electrons, of which the p orbital along the axis of Vzz holds 0.86 electrons, and the two across it 1.06 each on average. These counts move charge from anions to cations, so they compare only between sites with like neighbours, and to about 0.03 electron. In our tests an imbalance of under 0.2 electron followed the gradient poorly. In a few test crystals an s electron was worth about +3.6 mm/s of shift, and a p electron −0.4."]}, "run_times": {"this_property": ["r²SCAN single point with electric field gradients, 2 runs (5 atoms): 26 s (1,600 k-points) and 42 s (3,087 k-points) on 4 vCPUs (AMD EPYC).", "r²SCAN single point (5 atoms, 600 k-points): 15 s on 4 vCPUs (AMD EPYC).", "Together these used 5.5 vCPU-minutes."]}}